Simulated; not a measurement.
{"formula": "BaGeV2O8", "space_group": "P-3", "property": "orbital make-up of the electronic states", "method": {"name": "r²SCAN, with Löwdin's projections of the states", "program": "our DFT code", "known_error": "In our tests on 61 crystals, our DFT code and VASP agreed within 0.05 eV on a centre and 1 point on a share nine times in ten, but another choice of orbitals often changes a share by 10 to 60% of itself, and typically moves a centre by 0.1 eV, or by 0.3 for an early metal's d and 0.7 for a metal's p."}, "notes": ["Our DFT code projects the states on free atoms' orbitals, made orthogonal by Löwdin's method, and our own script averages over energy, so counts and shares are approximate.", "A shell's centre is the mean energy of the middle 80% of its filled states, over all its element's atoms, and its marks are the means around their 10% and 90% points. Its count includes its share of the bonds, so a formally empty shell has one too.", "What a shell has below the lowest energy that is counted, as in the 2s bands of N, O and F, is left out, so its count can be short.", "Energies are from the valence-band top, and states are counted down to −12 eV, or −17 for Ba 5p and Ge 4s. A shell may have gaps between its marks, so its centre is a mean and needn't be a level. Weight in a distant band can pull a mark far out, and the centre too.", "The shares of the highest filled and the lowest empty state are means over any states that are degenerate with them. Those within 0.3 eV can differ, since a flatter band nearby can outweigh that state.", "The rest of the states lies in shells that aren't named, such as most elements' outer s, or in no orbital, as between the atoms. Most metals' empty p shells aren't projected on, so their neighbours' counts and shares take in part of that weight.", "The empty d shell of Ba is projected on for the shares, and not for the counts.", "The d shell of Ba is wide enough to take in part of the neighbours' states, so its weight in the filled states can be too high.", "These states are calculated without spin–orbit coupling, which would split Ba 5p.", "The remaining notes are on the crystal's structure and ground state.", "In our tests on thirteen oxides of pentavalent V, the gap in r²SCAN was from 13% narrower than the measured one to 30% wider, and more often wider."], "values": {"filled_shells": {"Ba 5p": {"electrons_per_atom": 6.0, "centre_eV": -10.09, "lower_mark_eV": -10.2, "upper_mark_eV": -9.6}, "Ge 4s": {"electrons_per_atom": 0.5, "centre_eV": -7.38, "lower_mark_eV": -7.5, "upper_mark_eV": -7.0}, "Ge 4p": {"electrons_per_atom": 0.8, "centre_eV": -4.68, "lower_mark_eV": -5.0, "upper_mark_eV": -3.5}, "V 3d": {"electrons_per_atom": 3.0, "centre_eV": -2.87, "lower_mark_eV": -4.8, "upper_mark_eV": -1.6}, "O 2p": {"electrons_per_atom": 4.9, "centre_eV": -1.97, "lower_mark_eV": -4.6, "upper_mark_eV": -0.4}}, "shares_within_0.3_eV_of_the_valence_band_top_percent": {"O 2p": 97, "V 3d": 1, "Ba 5d": 1, "the rest": 1}, "shares_within_0.3_eV_of_the_conduction_band_bottom_percent": {"V 3d": 65, "O 2p": 21, "Ge 4s": 6, "Ba 5d": 1, "the rest": 6}, "shares_of_the_highest_filled_state_percent": {"O 2p": 97, "Ba 5d": 1, "V 3d": 1, "the rest": 1}, "shares_of_the_lowest_empty_state_percent": {"V 3d": 67, "O 2p": 19, "Ge 4s": 7, "Ge 4p": 1, "the rest": 6}}, "structure": {"cell": {"a": 5.218, "c": 7.249}, "sites": [["Ba", "1a", 0, 0, 0], ["Ge", "1b", 0, 0, 0.5], ["V", "2d", "1/3", "2/3", 0.2788], ["O", "2d", "1/3", "2/3", 0.0511], ["O", "6g", 0.0682, 0.3138, 0.3438]], "relaxed_in": "r²SCAN", "starting_structure": "a calculated one from the Alexandria database"}, "ground_state": {"method": "r²SCAN", "program": "our DFT code", "energy_above_hull_meV_per_atom": 0, "magnetic_order": "none"}, "notes_on_the_results": {"notes": ["The highest energy at which Ba 5p holds most of the states is −9.97 eV, and the next band begins 2.45 eV above that."]}, "run_times": {"this_property": ["Our DFT code, r²SCAN single point with density of states, 2 runs (12 atoms, 144 k-points, 1,152-point k-mesh for the density of states): 13 to 15 s each on 16 vCPUs (AMD EPYC).", "Of these, the runs added for the analysis of the shells (methods run: r²SCAN) used 3.5 vCPU-minutes.", "Of these, the runs added for the analysis of the band edges (methods run: r²SCAN) used 4.0 vCPU-minutes.", "A calculation may also rest on runs that weren't added for it."]}}